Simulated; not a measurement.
{"formula": "Tl3WF7", "space_group": "R3m", "property": "refractive index and optical absorption", "method": {"name": "r²SCAN+U by independent particles, moved to HSE06's gap, without excitons, local fields, phonons or spin–orbit coupling", "program": "dft", "known_error": "We have no test on magnets, and in our tests on 54 other crystals with direct gaps over 1.2 eV, it missed the refractive index measured below the gap by 3% on average."}, "notes": ["In a magnet one shift for all transitions is crude, and those within an ion's own shell, which colour many such crystals, are missing. With Tl, spin–orbit coupling could lower the edge by anything from almost nothing to about 1.2 eV, and no value from this spectrum is corrected for that. If p, d or f levels of Tl and W form a band edge, spin–orbit coupling mixes them, which can brighten a weak or forbidden transition, though not one that parity forbids, and can shrink the spread between polarisations.", "Spin–orbit coupling, which is left out, may change the gap and this spectrum.", "The onsets share the error of HSE06's gap. In our one test on a magnet of a 4d or 5d metal HSE06's gap was about 2 eV wider than the measured one, and in 44 magnetic insulators of 3d metals it missed by 0.7 eV on average.", "Coordinates of k are in the reciprocal axes of the conventional cell.", "The remaining notes are on the crystal's structure and ground state.", "The gap in r²SCAN+U may be too narrow, but a U on Mo or W can also open a gap in a crystal that is really a metal.", "The magnetic orders were compared without spin–orbit coupling, which is strong on W, and can change which is lowest.", "r²SCAN+U can choose the wrong magnetic order, or give one to a crystal that really has none."], "caution": "Some of these results are doubtful; see the notes after them.", "structure": {"cell": {"a": 8.044, "c": 10.942}, "sites": [["Tl", "9b", 0.1567, 0.8433, 0], ["W", "3a", 0, 0, 0.6275], ["F", "3a", 0, 0, 0.438], ["F", "9b", 0.112, 0.888, 0.7411], ["F", "9b", 0.1905, 0.8095, 0.2397]], "relaxed_in": "r²SCAN+U (U = 3 eV on W)", "starting_structure": "a calculated one from the Alexandria database"}, "values": {"refractive_index_at_long_wavelengths": 1.88, "electronic_permittivity": 3.55, "refractive_index_at_589_nm": 1.98, "refractive_index_at_589_nm_by_polarisation": {"across c": 2.02, "along c": 1.89}, "birefringence_at_long_wavelengths": 0.072, "birefringence_at_589_nm": 0.131, "abbe_number": null, "onset_of_direct_absorption_at_1_per_μm_eV": 2.17, "onset_above_band_gap_eV": 0.87, "onset_of_direct_absorption_at_10_per_μm_eV": 3.77, "direct_absorption_at_589_nm_per_μm": 0.64, "efficiency_of_an_ideal_solar_cell_0.5_μm_thick_by_direct_absorption_percent": 9.2}, "ground_state": {"method": "r²SCAN+U", "program": "dft", "energy_above_hull_meV_per_atom": 0, "magnetic_order": "ferromagnetic", "kind_of_order_is_decided_in_this_method": false}, "notes_on_the_results": {"notes": ["Every transition is moved down by 0.27 eV, which makes the least direct gap 1.50 eV, as in HSE06. The band gap in HSE06 is 1.30 eV, and without phonons nothing is absorbed between the two.", "The transition across r²SCAN+U's least direct gap, at the zone-boundary point k = (0, 0, 1.5), is weak: its Kane energy 2|p|²/m is 0.02 eV, as a mean over polarisations (0.02 across c and 0.00 along c). That is summed over the 2 transitions within about 0.03 eV of the lowest. The first transition at that point whose mean Kane energy is 1 eV or more lies 1.95 eV higher.", "Direct absorption that is under 1 per μm, but can still matter in a thick piece, begins at the least direct gap of 1.50 eV.", "Some polarisation reaches 1 per μm at 2.12 eV, but from 2.77 to 3.34 eV none does, and only at 3.36 eV do they all. By axis, it is first reached at 2.12 eV across c and 3.36 eV along c. In between, the strongest absorption falls back to 0.11 per μm, at 3.19 eV.", "Up to 9 eV, the mean ε₂, smoothed by 0.1 eV, has peaks of 0.18 at 2.5 eV, 2.2 at 4.5 eV, 4.3 at 6.0 eV and 3.4 at 7.9 eV.", "Light of 589 nm lies above the direct gap, so the index there is the real part of a complex one, which we haven't tested and which can change fast with the wavelength. The mean index rises by 0.0172 from 656 to 486 nm, for an Abbe number of 56.9, which doesn't count, since the crystal absorbs at or near those wavelengths.", "Sunlight (AM1.5G) offers 35.8 mA/cm² above the band gap of 1.30 eV, of which a film 500 nm thick on a mirror, with no reflection at its front, absorbs 10.3 by direct transitions. With only the radiative loss of a perfect absorber with that gap, a film's efficiency would be 9.2%.", "A weaker band lies below the main absorption, and the onset at 1 per μm may be either's.", "The remaining notes are on the crystal's structure and ground state.", "The magnetic order is undecided, since the lowest states are too close to rank with confidence.", "The gap depends on the order: in r²SCAN+U and on the same k-points, another state, with opposed spins and no net moment, has a gap that is 0.15 eV wider."]}, "run_times": {"this_property": ["HSE06 single point with band energies, 2 runs (11 atoms, 50 k-points, bands at 2 k-points, spin-polarised): 28 s to 2.5 min each on 16 vCPUs.", "PBEsol+U single point, 2 runs (11 atoms, 3×3×3 k-mesh, spin-polarised): 9 to 12 s each on 4 vCPUs (Intel Xeon).", "PBEsol+U search for the lowest filling of the orbitals (11 atoms, 3×3×3 k-mesh, spin-polarised, light settings): 49 s on 4 vCPUs (Intel Xeon).", "r²SCAN+U single point with independent-particle optics (11 atoms, 256 k-points, 98 bands, k·p interpolation between the k-points, spin-polarised): 4.0 min on 4 vCPUs (Intel Xeon).", "r²SCAN+U single point with independent-particle optics (11 atoms, 256 k-points, 1 k-point for the optics, 23 empty bands, spin-polarised): 1.9 min on 4 vCPUs (Intel Xeon).", "Together these used 77 vCPU-minutes."]}}